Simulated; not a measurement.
{"reaction": "SnMe(NMe2)3 → Sn(NMe2)3 + Me", "what": "Loss of Me from tris(dimethylamido)(methyl)tin as a radical, in the gas", "ligands": {"Me": "methyl", "NMe2": "dimethylamido"}, "about": "Each species is calculated as one uncharged molecule in vacuum, in its lowest form found, whatever its form in a real solid, liquid or vapour. Molecules are chosen to fill series, and some have never been made.", "series": ["Loss of Me from MMe(NMe2)3 as a radical, in the gas", "Loss of X from Sn(NMe2)3X as a radical, in the gas", "Loss of Me from SnMeZ3 as a radical, in the gas", "Loss of Me from SnMeₙ(NMe2)₄₋ₙ as a radical, in the gas"], "method": {"program": "The DFT code, in Gaussian basis sets, with all electrons and scalar relativity (X2C).", "structures": "Shapes, conformers and spins were searched with the learned potential OrbMol-v2. The lowest few of each spin were then relaxed in PBE0-D3(BJ), which also gave the harmonic vibrations. That used x2c-TZVPPall on C and H, and the energies' basis on other atoms.", "energies": "Single points on those structures, each with a search for lower electronic states, in x2c-TZVPPall (quadruple zeta from K on) with added diffuse functions, and with no counterpoise correction. Open shells are unrestricted, and so is a singlet where that lowers it. Each species has the spin that is lowest in ωB97M-V, which is the main method. ωB97M(2) is a double hybrid.", "CCSD(T)": "On restricted Hartree–Fock orbitals, in x2c-TZVPPall, plus MP2's change on going to x2c-QZVPPall with added diffuse functions. Hf to Hg instead have cc-pwCVTZ-PP and cc-pwCVQZ-PP, with core potentials. The valence is correlated, with any shells just under it, and the rest is frozen. It isn't extrapolated to a complete basis.", "thermal_terms": "An ideal gas at 1 bar, of rigid rotors with PBE0-D3(BJ)'s unscaled harmonic vibrations. The entropy of modes under about 100 cm⁻¹ is damped by Grimme's formula. Only one conformer counts, so entropies and free energies of floppy molecules are rough. All the methods share these terms, and the spin–orbit shift.", "charges_and_bond_orders": "Intrinsic charges and spin populations come from the DFT code's own form of intrinsic atomic orbitals, and bond orders are Wiberg–Mayer indices in similar orbitals.", "spin_orbit_coupling": "Its shift is that of self-consistent two-component PBE0, in a triple-zeta basis with spin–orbit core potentials on heavy atoms. A light degenerate radical has its first-order lowering instead, and a free F, Cl or Br atom has its hydride's shift plus that lowering (an atom's from the DFT code's built-in PBE atom)."}, "check_against_measurements": "On 36 measured main-group bond enthalpies (nearly all to H, halogens or alkyls, and none of them to Ga or In), ωB97M-V is off by a mean of 10 kJ/mol (3.1%), and passes the marks that were set beforehand. Its changes between like molecules are 18% off, and 40 of the 40 clear ones have the right sign. The other methods' mean errors are PBE0-D3(BJ) 4.7% on 39, r²SCAN-D4 5.4% on 39, ωB97M(2) 3.3%, CCSD(T) 3.3% on 38. Cases that the two ωB97M functionals were probably fitted to don't count for those.", "check_of_the_search": "Of 139 random reactions that were searched again, with 2.5 times the effort and other random starts, 0 of 263 species and 2 of 32 saddles came out over 4 kJ/mol lower. The largest fall in a barrier was 41 kJ/mol (13%). The reaction enthalpies moved by a mean of 0.1 kJ/mol (0.04%). That leaves out 1 whose repeat hadn't ended.", "products_less_reactants": {"enthalpy_at_298_K_kJ_per_mol": {"ωB97M-V": 269.1, "PBE0-D3(BJ)": 246.9, "r²SCAN-D4": 211.7, "ωB97M(2)": 269.5, "CCSD(T)": 264.4}, "agreement": "The 5 values agree on its sign. They span 58 kJ/mol, or 21% of ωB97M-V's.", "its_parts_kJ_per_mol": {"ωB97M-V electronic energy": 284.4, "spin–orbit shift": -0.1, "PBE0-D3(BJ) zero-point energy": -19.0, "heating to 298 K": 3.8}, "PBE0-D3(BJ)_entropy_at_298_K_J_per_mol_K": 151, "ωB97M-V_Gibbs_energy_at_1_bar_kJ_per_mol": {"298 K": 224, "500 K": 191, "700 K": 159}, "D3(BJ)_dispersion's_part_of_PBE0's_value_kJ_per_mol": 11.4}, "the_broken_bond_in_PBE0-D3(BJ)": {"ligand": "Me", "distances_Å": {"Sn–C": 2.135}, "bond_order": 0.85, "relaxed_force_constant_N_per_m": 215, "ligand's_intrinsic_charge_e": -0.27, "ligand's_Bader_charge_e": -0.35, "electronic_energy_to_part_the_unrelaxed_fragments_kJ_per_mol": 318, "their_relaxation_afterwards_kJ_per_mol": {"the rest": -26, "the ligand": -31}}, "ceilings_on_the_rate": {"method": "A rough ceiling, as no path was searched: the equilibrium constant, times the rate at which the two products would rejoin if every collision of hard spheres 5 Å across did so, and at most kT/h. A barrier to rejoining, a change of spin or the need to line up makes the real rate lower, perhaps by powers of ten. It's the forward rate alone, in the high-pressure limit, so a small molecule at a reactor's pressure can be far slower, and a surface far faster. The rates aren't checked against measurements, and an error of 10 kJ/mol changes one 8-fold at 300 °C. The methods share their entropies, whose error can be tenfold too, and isn't in the spread.", "200 °C": {"log10_of_the_rate_per_s": {"ωB97M-V": -11.6, "PBE0-D3(BJ)": -9.2, "r²SCAN-D4": -5.3, "ωB97M(2)": -11.6, "CCSD(T)": -11.1}, "spread_across_methods_in_powers_of_ten": 6.4, "in_ωB97M-V": {"set_by": "the products' parting", "ΔH_kJ_per_mol": 269, "log10_of_the_prefactor_of_exp(−ΔH/RT)_per_s": 18.1}}, "300 °C": {"log10_of_the_rate_per_s": {"ωB97M-V": -6.4, "PBE0-D3(BJ)": -4.4, "r²SCAN-D4": -1.2, "ωB97M(2)": -6.4, "CCSD(T)": -6.0}, "spread_across_methods_in_powers_of_ten": 5.3, "in_ωB97M-V": {"set_by": "the products' parting", "ΔH_kJ_per_mol": 269, "log10_of_the_prefactor_of_exp(−ΔH/RT)_per_s": 18.1}}, "400 °C": {"log10_of_the_rate_per_s": {"ωB97M-V": -2.7, "PBE0-D3(BJ)": -1.0, "r²SCAN-D4": 1.7, "ωB97M(2)": -2.8, "CCSD(T)": -2.4}, "spread_across_methods_in_powers_of_ten": 4.5, "in_ωB97M-V": {"set_by": "the products' parting", "ΔH_kJ_per_mol": 268, "log10_of_the_prefactor_of_exp(−ΔH/RT)_per_s": 18.1}}}, "species": [{"species": "SnMe(NMe2)3", "name": "tris(dimethylamido)(methyl)tin", "formula": "C7H21N3Sn", "spin": "singlet", "starts_relaxed": {"by the learned potential": 32, "by DFT, until clearly higher": 2}, "in_PBE0-D3(BJ)": {"bonds_to_the_centre": [{"ligand": "Me", "count": 1, "distances_Å": {"Sn–C": 2.135}, "bond_order": 0.85, "relaxed_force_constant_N_per_m": 215, "ligand's_intrinsic_charge_e": -0.27}, {"ligand": "NMe2", "count": 3, "distances_Å": {"Sn–N": 2.029}, "bond_order": 0.77, "relaxed_force_constant_N_per_m": 253, "ligand's_intrinsic_charge_e": -0.39}], "angles_degrees": {"C–Sn–N": [109, 120], "N–Sn–N": [101, 117]}, "centre's_charge_e": {"intrinsic": 1.41, "Bader": 2.02}, "dipole_moment_D": 1.13, "highest_filled_level_eV": -5.62, "orbital_gap_eV": 5.24, "zero_point_energy_kJ_per_mol": 736.8, "entropy_at_298_K_J_per_mol_K": 565, "strongest_harmonic_infrared_bands_[cm⁻¹,km/mol]": [[990, 306], [1238, 157], [2946, 544], [2953, 164], [3001, 378]], "atoms_Å": "Sn 0.000 0.000 0.000; C -2.044 -0.617 -0.021; H -2.443 -0.595 -1.034; H -2.629 0.054 0.607; H -2.119 -1.631 0.369; C 2.523 -1.122 -1.170; N 1.104 -1.344 -1.045; C 0.540 -1.993 -2.200; H 2.790 -0.503 -2.042; H 2.913 -0.628 -0.277; H 3.054 -2.077 -1.278; H -0.533 -2.155 -2.071; H 1.001 -2.978 -2.351; H 0.683 -1.425 -3.134; C 1.402 2.573 -0.637; N 0.108 1.942 -0.578; C -0.800 2.444 -1.576; H 2.062 2.165 0.132; H 1.312 3.653 -0.457; H 1.902 2.448 -1.611; H -1.774 1.954 -1.500; H -0.969 3.521 -1.437; H -0.436 2.307 -2.608; C 1.440 -1.167 2.366; N 1.013 0.060 1.745; C 0.744 1.111 2.692; H 1.615 -1.938 1.613; H 2.381 -1.015 2.912; H 0.708 -1.561 3.091; H 0.408 2.013 2.178; H -0.025 0.837 3.434; H 1.653 1.365 3.254"}}, {"species": "Sn(NMe2)3", "name": "tris(dimethylamido)tin", "formula": "C6H18N3Sn", "spin": "doublet", "⟨S²⟩_in_ωB97M-V": 0.764, "starts_relaxed": {"by the learned potential": 32, "by DFT, until clearly higher": 2}, "in_PBE0-D3(BJ)": {"bonds_to_the_centre": [{"ligand": "NMe2", "count": 3, "distances_Å": {"Sn–N": 2.069}, "bond_order": 0.83, "relaxed_force_constant_N_per_m": 189, "ligand's_intrinsic_charge_e": -0.3}], "angles_degrees": {"N–Sn–N": [101]}, "centre's_charge_e": {"intrinsic": 0.9, "Bader": 1.41}, "centre's_intrinsic_spin_population": 0.34, "dipole_moment_D": 0.36, "highest_filled_level_eV": -5.2, "orbital_gap_eV": 2.3, "zero_point_energy_kJ_per_mol": 639.6, "entropy_at_298_K_J_per_mol_K": 522, "strongest_harmonic_infrared_bands_[cm⁻¹,km/mol]": [[975, 198], [1231, 113], [1449, 114], [2956, 1004], [3004, 256]], "atoms_Å": "Sn 0.000 0.000 0.000; C -1.165 -0.045 2.796; N -1.514 -0.145 1.403; C -2.623 -1.034 1.175; H -0.318 0.631 2.938; H -0.903 -1.011 3.254; H -2.011 0.361 3.367; H -3.508 -0.668 1.715; H -2.440 -2.062 1.525; H -2.865 -1.068 0.112; C -0.984 -2.053 -2.000; N -0.987 -0.644 -1.701; C -0.980 0.171 -2.887; H -1.888 -2.320 -2.564; H -0.982 -2.646 -1.082; H -0.121 -2.371 -2.605; H -0.108 -0.006 -3.536; H -1.872 -0.046 -3.492; H -1.003 1.228 -2.617; C -0.476 2.938 0.684; N 0.031 2.044 -0.324; C 1.142 2.603 -1.050; H 0.277 3.221 1.437; H -0.819 3.870 0.214; H -1.324 2.484 1.197; H 1.509 1.901 -1.802; H 1.992 2.880 -0.407; H 0.827 3.515 -1.575"}}, {"species": "Me", "name": "methyl radical", "formula": "CH3", "smiles": "[CH3]", "spin": "doublet", "⟨S²⟩_in_ωB97M-V": 0.753}], "run_times": ["search over shapes, conformers and spins, with the learned potential OrbMol-v2, 3 runs (4 to 32 atoms): 14 to 372 s each on 4 vCPUs (AMD EPYC).", "PBE0-D3(BJ) relaxations and vibrations, in the DFT code, 2 runs (28 to 32 atoms): 274 to 373 s each on 16 vCPUs (AMD EPYC).", "single points in four functionals, with PBE0's charges and bond orders, in the DFT code, 2 runs (28 to 32 atoms): 77 to 111 s each on 16 vCPUs (AMD EPYC).", "PBE0-D3(BJ) relaxations and vibrations, in the DFT code (4 atoms): 14 s on 4 vCPUs (Intel Xeon).", "single points in four functionals, with PBE0's charges and bond orders, in the DFT code (4 atoms): 15 s on 4 vCPUs (AMD EPYC).", "PBE0 single points without and with spin–orbit coupling, in the DFT code, 2 runs (28 to 32 atoms): 19 to 111 s each on 8 vCPUs (AMD EPYC).", "CCSD(T) in a triple-zeta basis, and MP2 in a quadruple-zeta one, in the DFT code (32 atoms): 59 s on one H200.", "CCSD(T) in a triple-zeta basis, and MP2 in a quadruple-zeta one, in the DFT code (28 atoms): 130 s on one H100.", "PBE0 single points without and with spin–orbit coupling, in the DFT code (4 atoms): 3 s on 4 vCPUs (AMD EPYC).", "CCSD(T) in a triple-zeta basis, and MP2 in a quadruple-zeta one, in the DFT code (4 atoms): 4 s on 4 vCPUs (AMD EPYC).", "PBE0-D3(BJ) single points of the two unrelaxed fragments, in the DFT code (28 atoms): 19 s on 8 vCPUs (AMD EPYC)."]}